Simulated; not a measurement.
{"formula": "AgBrCl6", "space_group": "P-1", "property": "refractive index and optical absorption", "method": {"name": "r²SCAN+rVV10 by independent particles, moved to HSE06's gap, without excitons, local fields, phonons or spin–orbit coupling", "program": "dft", "known_error": "In our tests on 54 crystals with direct gaps over 1.2 eV, it missed the refractive index measured below the gap by 3% on average, while Abbe numbers were about a quarter too high, and absorption near the edge was often only half the measured."}, "notes": ["Local fields, which are strong in a molecule or a molecular ion, would lower the index most along its bonds, and can halve the birefringence.", "The onsets share the error of HSE06's gap. In our tests on 80 compounds of Cu or Ag, HSE06 missed the measured gap by 0.35 eV on average, and was usually too narrow.", "Coordinates of k are in the reciprocal axes of the conventional cell.", "The remaining notes are on the crystal's structure and ground state.", "r²SCAN+rVV10 puts Cu's and Ag's filled d levels too high, so such a compound's gap is typically 1 to 2 eV too narrow, and can close."], "caution": "The crystal's structure or ground state is in some doubt; see the notes after the results.", "structure": {"cell": {"a": 3.949, "b": 7.937, "c": 6.817, "alpha": 100.22, "beta": 86.48, "gamma": 75.19}, "sites": [["Ag", "1a", 0, 0, 0], ["Br", "1c", 0, 0.5, 0], ["Cl", "2i", 0.0451, 0.8856, 0.556], ["Cl", "2i", 0.3923, 0.1943, 0.9157], ["Cl", "2i", 0.2483, 0.5554, 0.7002]], "relaxed_in": "r²SCAN+rVV10", "starting_structure": "a calculated one from the Alexandria database"}, "values": {"refractive_index_at_long_wavelengths": 2.65, "electronic_permittivity": 7.53, "refractive_index_at_589_nm": 2.48, "refractive_index_at_589_nm_by_polarisation": {"at 43° from a": 2.21, "at 38° from b": 2.04, "at 30° from c": 3.22}, "birefringence_at_long_wavelengths": 1.703, "birefringence_at_589_nm": 1.185, "abbe_number": null, "onset_of_direct_absorption_at_1_per_μm_eV": 1.55, "onset_above_band_gap_eV": 0.02, "onset_of_direct_absorption_at_10_per_μm_eV": 1.73, "direct_absorption_at_589_nm_per_μm": 21, "efficiency_of_an_ideal_solar_cell_0.5_μm_thick_by_direct_absorption_percent": 30.8}, "ground_state": {"method": "r²SCAN+rVV10", "program": "dft", "energy_above_hull_meV_per_atom": 85, "magnetic_order": "none"}, "notes_on_the_results": {"notes": ["Every transition is moved up by 0.65 eV, which makes the least direct gap 1.55 eV, as in HSE06. That is also its band gap, to within 0.02 eV.", "The transition across r²SCAN+rVV10's least direct gap, at the zone-boundary point k = (0.5, 0, 0), is allowed: its Kane energy 2|p|²/m is 1.57 eV, as a mean over polarisations.", "Some polarisation reaches 1 per μm at 1.55 eV, and at 2.18 eV all of them do, a spread of 0.62 eV. The first polarisation lies at 37° from b and the last at 49° from c, 87° apart.", "Up to 9 eV, the mean ε₂, smoothed by 0.1 eV, has peaks of 10 at 1.9 eV, 9.4 at 3.5 eV and 2.8 at 8.9 eV.", "Light of 589 nm lies above the direct gap, so the index there is the real part of a complex one, which we haven't tested and which can change fast with the wavelength. The mean index doesn't rise from 656 nm to 486, where it is 3.34 and 2.62, so it has no Abbe number.", "The mean indices, the absorption, its onsets and the efficiency are from n and k averaged over the three principal polarisations, whose permittivities are the eigenvalues of the complex tensor. The electronic permittivity is the mean of those eigenvalues in the static limit, and so needn't be the mean index squared. At 589 nm the three polarisations have indices of 1.87, 2.36 and 3.22, and coefficients 4πk/λ of 2.9, 60 and 0.83 per μm. The principal polarisations aren't all linear here, so their indices differ from those of linear ones, which give the birefringence. The onsets that are given for single polarisations are for linear ones, which needn't be these. Where the polarisations differ much, a real film or powder can be far from their mean, depending on its grains' size and orientation. Strong transitions at lower photon energies push at least one polarisation's ε₁ near or below zero there. Local fields and those transitions' lifetimes would move and weaken that resonance, so the values at this wavelength are only rough.", "Sunlight (AM1.5G) offers 27.8 mA/cm² above the band gap of 1.53 eV, of which a film 500 nm thick on a mirror, with no reflection at its front, absorbs 27.0. With only the radiative loss of a perfect absorber with that gap, a film's efficiency would be 30.8%.", "The remaining notes are on the crystal's structure and ground state.", "The crystal's relaxation moved far from the starting structure.", "The crystal's strongest bonds, judged by their lengths, formed chains before its relaxation, and now form a three-dimensional network."]}, "run_times": {"this_property": ["HSE06 single point with band energies (8 atoms, 72 k-points, bands at 4 k-points): 33 s on 16 vCPUs (Intel Xeon).", "r²SCAN+rVV10 single point with independent-particle optics (8 atoms, 192 k-points, 96-point k-mesh for the optics, 72 bands, k·p interpolation between the k-points): 15 s on 16 vCPUs (Intel Xeon).", "r²SCAN+rVV10 single point with independent-particle optics (8 atoms, 192 k-points, 1 k-point for the optics, 13 empty bands): 21 s on 16 vCPUs (Intel Xeon).", "Together these used 18 vCPU-minutes."]}}